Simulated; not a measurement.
{"title": "HCl breaking the Si–Si back bond of (*Ge)(*Si)SiCl₂, on Si(100)-(2×1), with one Cl on each dimer atom (after 1 Cl₂)", "sort": "cleavage of a back bond", "process": "chemical etching, by neutral molecules or atoms in a vacuum, with no ions, light or solvent", "equation": "(*Ge)(*Si)SiCl₂ + HCl(g) → (*Ge)SiCl₃ + *SiH", "notation": "A star marks an atom that is bound to the rest of the solid, a dot a dangling bond, and (g) one molecule or atom in the gas.", "surface": "Si(100)-(2×1), with one Cl on each dimer atom. Ge took the place of one of the Si atoms that bind the reacting atom to the solid. The surface had already been through (*Ge)(*Si)(*SiCl)SiCl + Cl₂(g) → (*Ge)(*Si)SiCl₂ + *SiCl₂. Each earlier step gave the lowest such product that a search found, whatever its barrier.", "molecules": ["HCl, hydrogen chloride"], "series": [{"series": "A molecule breaks one of a surface atom's bonds (the proton's relay: none; the surface: Si(100)-(2×1), with one Cl on each dimer atom; the site: 1; the bond: to *Si (a back bond); the atom's end groups: Cl₂; the atom's bonds to the solid: 2; the earlier steps: 1 × Cl₂; the atom's replaced neighbours: 1 Ge)", "what_changes": "the etchant", "here": "HCl"}, {"series": "A molecule breaks one of a surface atom's bonds (the etchant: HCl; the proton's relay: none; the surface: Si(100)-(2×1), with one Cl on each dimer atom; the site: 1; the atom's end groups: Cl₂; the atom's bonds to the solid: 2; the earlier steps: 1 × Cl₂; the atom's replaced neighbours: 1 Ge; the kind of bond: one to the solid)", "what_changes": "the bond", "here": "to *Si (a back bond)"}, {"series": "A molecule breaks one of a surface atom's bonds (the etchant: HCl; the proton's relay: none; the surface: Si(100)-(2×1), with one Cl on each dimer atom; the site: 1; the atom's end groups: Cl₂; the atom's bonds to the solid: 2; the earlier steps: 1 × Cl₂; the kind of bond: one to the solid)", "what_changes": "the atom's replaced neighbours, and where an atom has unlike bonds the one that breaks", "here": "1 Ge, bond to *Si (a back bond)"}, {"series": "A molecule breaks one of a surface atom's bonds (the etchant: HCl; the proton's relay: none; the surface: Si(100)-(2×1), with one Cl on each dimer atom; the site: 1; the atom's end groups at first: Cl; the atom's replaced neighbours: 1 Ge; the kind of bond: one to the solid; the earlier steps' gas: Cl₂)", "what_changes": "the number of earlier steps on that atom, and where an atom has unlike bonds the one that breaks", "here": "1, (*Ge)(*Si)SiCl₂, bond to *Si (a back bond)"}, {"series": "A molecule breaks one of a surface atom's bonds (the etchant: HX; the proton's relay: none; the surface: Si(100)-(2×1), with one X on each dimer atom; the site: 1; the bond: to *Si (a back bond); the atom's end groups: X₂; the atom's bonds to the solid: 2; the earlier steps: 1 × X₂; the atom's replaced neighbours: 1 Ge)", "what_changes": "the halogen X", "here": "Cl"}], "method": {"slab": "The slab was cut from the bulk crystal, with 7 atomic layers and an H-capped back. The lowest 2 layers and their H are held. For this record DFT relaxed all but the 32 held atoms of the slab's 82 (GeSi₅₅H₁₆Cl₁₀), in a periodic cell of 10.87 by 10.87 Å at 90° (1.18 nm²) that is 27.5 Å high. The cell's sides and the held atoms' places were set beforehand, with our DFT code, another plane-wave PAW code.", "dft": "Plane-wave PAW DFT in VASP 6.6.1, with a cutoff of 500 eV, a 2×2 mesh of k-points shifted from Γ by 0.5 and 0.5 of a step, Gaussian smearing of 0.01 eV and a dipole correction. Each gas is one molecule in a box, at the same cutoff. The PAW datasets are VASP's Cl_h, Ge_GW, H_GW and Si, whose projectors are applied in real space on slabs. Structures were converged on r²SCAN+rVV10's own forces, to 0.03 eV/Å unless a doubt says otherwise, by our optimiser, in which a learned potential only chooses the next point. Each energy is then a single point from a fresh start, with its total moment held at a whole number. Where a closed shell on a slab had orbitals that polarise easily, or a narrow gap, a start with opposed moments was tried too, and a triplet if that won, if the gap was narrow or, in r²SCAN+rVV10, if one atom had filled and empty levels close together. A molecule with a small gap was tried at other total moments. Other methods began from r²SCAN+rVV10's moments, and on a slab kept an open shell's total. The lowest state is given, and that search can miss a lower one. The values in HSE06-D3(BJ), rev-vdW-DF2 and RPBE are such single points on r²SCAN+rVV10's structures, and not those methods' own minima or saddles. RPBE has no dispersion term, so can put a state that dispersion binds, as it does a large adsorbed molecule, far too high. Short launches in RPBE start each run, seed its spins, and print the charges of r²SCAN+rVV10's orbitals, which they then hold still. Their energies and forces, of which VASP can warn, aren't used. HSE06's exact exchange is on VASP's coarser grid (PRECFOCK = Fast), which by an estimate puts about 1% of such cases off by 0.02 to 0.05 eV, or over 10% of a small value.", "search": "Paths were searched with the potential PET-MAD (PET-MAD-S 1.6, learned from r²SCAN without spin), with D3(BJ) added. From 1 choice of reacting atoms it relaxed 290 poses with the bonds half made, tried to climb from 10 of them to saddles, and drove the bonds from 78 other starts, and found 1 path. One of the lowest paths was then tried in DFT. A path, or another reaction altogether, may exist. Beside those counts, a second search from 26 new starts, with another learned potential, offered DFT no further path.", "zero_point_terms": "They are harmonic, from the vibrations of 10 atoms at and around the reacting bonds, with all the others held. DFT's are from central differences of 0.03 Å, which soften the turning of an X–H, so that a free H₂'s or HF's reads up to about 200i cm⁻¹. "}, "known_errors": ["Where 17 saddles from the same search were set against experiments, mostly for small molecules on silicon and metals, r²SCAN+rVV10's energy from the gas was off by 0.38 eV on average (70% of their mean size), and too low in 16. Against seven measured activation energies of eliminations from silanes, halodisilanes and germanes in the gas, r²SCAN+rVV10 with zero-point terms was off by 0.18 eV on average (8%), and missed our mark on the changes between like reactions (0.28 eV off, or about 100% of their mean size). On those molecules ωB97M-V (7%) and CCSD(T) (5%) met our marks. The highest step of one atom's removal didn't predict the measured activation energies of eight whole etches of Si and SiO₂, and missed our mark. Three of those, all by halogens or their atoms, had a stage for which no path to a stable product was found, and the other five were off by 0.8 eV on average (about 80%). These checks, and any counts of repeated searches, are from calculations in our DFT code, another code. The quickest 26 of 28 steps that were searched afresh in both codes had the same sort of outcome, though in one a search found only a part of the path. Their r²SCAN+rVV10 barriers and other energies differed by a mean 0.018 eV (under 2%), and by at most 0.05 eV but for two reaction energies (0.13 and 0.28 eV), whose searches probably found different products. The other 2 weren't compared.", "In a random 44 steps with a whole barrier, a harder search from another seed moved that by a mean 0.04 eV (3%), and lowered no highest saddle by over 0.05 eV, but in two it found only a barrier 0.3 or 0.5 eV (5 or 48%) higher. Of eight with a partial or stray path, it lowered one by 1.05 eV (75% of those barriers' mean). Of 11 with no barrier, it gave a saddle in one. ", "Energies are electronic ones, extrapolated to no smearing, with no zero-point, thermal or entropy terms and no spin–orbit coupling. They hold for this slab and coverage, and the slab's size wasn't varied for this case.", "A surface that earlier steps prepared may not be in its lowest form. "], "doubts": ["Some of these results are doubtful; see the notes after them."], "reacting_bonds": {"mechanism_searched": "The reacting Si atom gains Cl, and the Si atom from which it parts gains H.", "where_the_product's_search_began": "directly", "bonds_to_form": ["Si49–Cl83", "Si41–H84"], "bonds_to_break": ["Cl83–H84", "Si49–Si41"]}, "outcome": "No path for this step was found, so the barrier is unknown. The search ended thus: “It reacted in another way first.” The product is the lowest that a separate search with the potential found, relaxed by DFT.", "values": [{"quantity": "barrier", "definition": "No path was found.", "eV": null}, {"quantity": "adsorption energy", "definition": "The energy of the adsorbed complex less that of the reactants apart. It's negative where the gas binds, before it reacts. Only places near the reacting sites were searched.", "eV": {"r²SCAN+rVV10": -0.17, "HSE06-D3(BJ)": -0.18, "rev-vdW-DF2": -0.16, "RPBE": 0.05}, "agreement": "The slab's 3 methods with dispersion agree on the sign, and span 0.02 eV, or 12% of r²SCAN+rVV10's value. RPBE, without dispersion, has the opposite sign to r²SCAN+rVV10.", "zero_point_term_to_add_eV": {"r²SCAN+rVV10": 0.02}}, {"quantity": "reaction energy", "definition": "The energy of the surface after the step less that of the reactants apart. It's negative where the step releases energy.", "eV": {"r²SCAN+rVV10": -0.23, "HSE06-D3(BJ)": -0.18, "rev-vdW-DF2": -0.21, "RPBE": 0.58}, "agreement": "The slab's 3 methods with dispersion agree on the sign, and span 0.05 eV, or 22% of r²SCAN+rVV10's value. RPBE, without dispersion, has the opposite sign to r²SCAN+rVV10.", "zero_point_term_to_add_eV": {"r²SCAN+rVV10": 0.08}}], "states": {"about": "All of these are r²SCAN+rVV10's, unless a key names another method. An atom's number is its place in the cell, and a bonded neighbour is any atom within about 1.3 times the sum of the covalent radii, which at a saddle can be a mere contact. Energies count from the surface before the step, with any arriving gas far away. Stiff vibrations are the harmonic ones above 1300 cm⁻¹, of the atoms around the reacting bonds alone. A slab's gap and edges are those of the whole thin slab at its k-points, surface states and underside included, so they aren't the material's own. Those points omit Γ, so they can overstate even the slab's gap, and serve only to compare states. Where a molecule has no bound empty level, its LUMO is a state of its box. The dipole is the whole cell's, and is positive where its positive end is on top. Bader's charges are left out where their basins were doubtful, and on a slab with covalent bonds between like atoms, where their signs can mislead. Hirshfeld's are on another scale, and are usually several times smaller. ", "in_order": [{"state": "the surface before the step", "is": "a minimum", "lengths_Å": {"Si49–Si41": 2.39}, "bonded_neighbours_Å": {"Si41": "Si37 2.35, Si50 2.36, Si49 2.39, Si34 2.42", "Si49": "Cl81 2.08, Cl73 2.13, Si41 2.39, Ge48 2.48"}, "hirshfeld_charges_e": {"Si41": -0.02, "Si49": 0.21}, "gap_eV": {"r²SCAN+rVV10": 1.49, "HSE06-D3(BJ)": 1.93}, "band_edges_from_the_vacuum_eV": {"r²SCAN+rVV10": {"highest_filled": -6.11, "lowest_empty": -4.62}, "HSE06-D3(BJ)": {"highest_filled": -6.42, "lowest_empty": -4.49}}, "dipole_e_Å": -0.61}, {"state": "the arriving gas", "is": "a molecule of HCl", "lengths_Å": {"Cl83–H84": 1.28}, "stiff_vibrations_per_cm": [2979], "bonded_neighbours_Å": {"Cl83": "H84 1.28", "H84": "Cl83 1.28"}, "hirshfeld_charges_e": {"Cl83": -0.11, "H84": 0.11}, "homo_lumo_gap_eV": {"r²SCAN+rVV10": 7.79, "HSE06-D3(BJ)": 8.3}}, {"state": "the adsorbed complex", "is": "a minimum off the path, the lowest that was found with the gas whole, which may lie at another site", "energy_eV": -0.17, "lengths_Å": {"Cl83–H84": 1.28, "H84–Cl77": 2.68, "H84–Cl74": 2.92}, "stiff_vibrations_per_cm": [2902], "bonded_neighbours_Å": {"Cl74": "Si50 2.06", "Cl77": "Si53 2.07", "Cl83": "H84 1.28", "H84": "Cl83 1.28"}, "hirshfeld_charges_e": {"Cl74": -0.08, "Cl77": -0.07, "Cl83": -0.12, "H84": 0.07}, "gap_eV": {"r²SCAN+rVV10": 1.49, "HSE06-D3(BJ)": 1.93}, "dipole_e_Å": -0.79}, {"state": "the surface after the step", "is": "a minimum", "energy_eV": -0.23, "lengths_Å": {"Si49–Cl83": 2.04, "Si41–H84": 1.49, "Cl83–H84": 4.19, "Si49–Si41": 3.36}, "stiff_vibrations_per_cm": [2086], "bonded_neighbours_Å": {"Si41": "H84 1.49, Si37 2.32, Si34 2.34, Si50 2.35", "Si49": "Cl83 2.04, Cl81 2.06, Cl73 2.09, Ge48 2.55", "Cl83": "Si49 2.04", "H84": "Si41 1.49"}, "hirshfeld_charges_e": {"Si41": 0.03, "Si49": 0.26, "Cl83": -0.09, "H84": -0.1}, "gap_eV": {"r²SCAN+rVV10": 1.64, "HSE06-D3(BJ)": 2.09}, "band_edges_from_the_vacuum_eV": {"r²SCAN+rVV10": {"highest_filled": -6.18, "lowest_empty": -4.55}, "HSE06-D3(BJ)": {"highest_filled": -6.49, "lowest_empty": -4.4}}, "dipole_e_Å": -0.61}]}, "structures": {"about": "Positions in Å of the reacting groups and the atoms that hold them, with the vacuum along +z. The minima and saddles are r²SCAN+rVV10's. The slab is periodic in its plane, so two bonded atoms may be printed a cell apart.", "the surface before the step": "Si34 2.76 8.13 12.50; Si37 5.42 5.39 12.25; Si41 4.21 6.69 13.79; Ge48 1.34 4.17 13.87; Si49 2.60 5.76 15.30; Si50 6.04 7.61 14.96; Cl73 2.49 7.78 15.96; Cl81 1.96 5.03 17.13", "the surface after the step": "Si34 2.68 8.19 12.37; Si37 5.48 5.47 12.15; Si41 4.22 6.86 13.52; Ge48 1.45 4.08 14.09; Si49 2.48 5.41 16.00; Si50 5.92 7.73 14.89; Cl73 4.42 5.51 16.77; Cl81 2.27 7.45 15.75; Cl83 1.30 5.02 17.62; H84 3.51 5.70 14.13"}, "notes_on_the_results": {"doubts": ["The layer is crowded, with a Cl of the reacting atom 3.01 Å from another atom's, and the energies include that strain or its relief."]}, "run_times": ["r²SCAN+rVV10 relaxation in VASP, with the learned potential PET-MAD choosing the steps, 2 runs (80 atoms): 446 to 623 s each on 16 vCPUs (AMD EPYC).", "r²SCAN+rVV10 single point in VASP, after a rough start in RPBE, 10 runs (80 to 84 atoms): 277 to 694 s each on 32 vCPUs (AMD EPYC, Intel Xeon).", "search for the lowest product with the learned potential PET-MAD and D3(BJ), 2 runs (82 to 84 atoms): 209 to 339 s each on 16 vCPUs (AMD EPYC).", "r²SCAN+rVV10 relaxation of a molecule in VASP, with the learned potential PET-MAD choosing the steps, 2 runs (2 atoms): 57 to 92 s each on 8 vCPUs (AMD EPYC).", "r²SCAN+rVV10 single point of a molecule in VASP, after a rough start in RPBE, 2 runs (2 atoms): 91 to 130 s each on 8 vCPUs (AMD EPYC).", "r²SCAN+rVV10 relaxation in VASP, with the learned potential PET-MAD choosing the steps, 8 runs (82 to 84 atoms): 316 to 837 s each on 32 vCPUs (AMD EPYC, Intel Xeon).", "relaxations with the learned potential PET-MAD and D3(BJ) (82 atoms): 111 s on 8 vCPUs (AMD EPYC).", "search for the step's paths with the learned potential PET-MAD and D3(BJ), 2 runs (84 atoms): 3,308 to 6,101 s each on 16 vCPUs (AMD EPYC).", "starts for a second search with the learned potential PET-MAD and D3(BJ), 2 runs (84 atoms): 136 to 226 s each on 8 vCPUs (AMD EPYC).", "searches for saddles and their ends with a learned potential, and not DFT, 2 runs (84 atoms): 32 to 34 s each on one shared H100.", "rev-vdW-DF2 single point of a molecule in VASP, after a rough start in RPBE (2 atoms): 48 s on 8 vCPUs (AMD EPYC).", "RPBE single point of a molecule in VASP, after a rough start in RPBE (2 atoms): 26 s on 8 vCPUs (AMD EPYC).", "HSE06-D3(BJ) single point of a molecule in VASP, after a rough start in RPBE (2 atoms): 37 s on 8 vCPUs (AMD EPYC).", "rev-vdW-DF2 single point in VASP, after a rough start in RPBE, 5 runs (82 to 84 atoms): 249 to 477 s each on 16 vCPUs (AMD EPYC).", "RPBE single point in VASP, after a rough start in RPBE, 5 runs (82 to 84 atoms): 182 to 202 s each on 16 vCPUs (AMD EPYC, Intel Xeon).", "HSE06-D3(BJ) single point in VASP, after a rough start in RPBE, 5 runs (82 to 84 atoms): 527 to 2,127 s each on 32 vCPUs (AMD EPYC, Intel Xeon).", "r²SCAN+rVV10 force constants by finite differences in VASP, 5 runs (82 to 84 atoms): 4,407 to 8,584 s each on 32 vCPUs (AMD EPYC, Intel Xeon).", "r²SCAN+rVV10 force constants by finite differences in VASP (2 atoms): 359 s on 8 vCPUs (AMD EPYC).", "r²SCAN+rVV10 search for saddles and their ends in VASP, with the learned potential PET-MAD choosing the steps (84 atoms): 4,815 s on 32 vCPUs (AMD EPYC)."]}